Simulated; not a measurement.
{"formula": "ZnTa2O6", "space_group": "Pbcn", "property": "Bader charges", "method": {"name": "r²SCAN, with Bader's analysis of the density", "program": "our DFT code", "known_error": "In our tests on over 100 crystals, our DFT code's and VASP's mean charges of an element differed by 0.01 e in the median, and by about 0.3 e at most, in perchlorates, where our DFT code's match a calculation with all the electrons."}, "notes": ["A Bader charge is not an oxidation state: in a salt it's usually smaller, and in an alloy it also counts how the atoms share the space.", "Our own script averages the atoms' charges, and gives any maximum of the density on a bond between two like atoms of a non-metal or metalloid to those atoms.", "The values leave out spin–orbit coupling.", "The remaining notes are on the crystal's structure and ground state.", "In a wide-gap oxide of Ti, V, Nb, Ta, Mo or W, the gap in r²SCAN is typically 0 to 15% below the measured edge of absorption, by our tests."], "structure": {"cell": {"a": 4.707, "b": 17.119, "c": 5.059}, "sites": [["Zn", "4c", 0, 0.1022, 0.25], ["Ta", "4c", 0, 0.444, 0.25], ["Ta", "4c", 0, 0.7802, 0.25], ["O", "8d", 0.2188, 0.4646, 0.5719], ["O", "8d", 0.2299, 0.1286, 0.5987], ["O", "8d", 0.239, 0.2106, 0.0738]], "relaxed_in": "r²SCAN", "starting_structure": "a measured one from the Crystallography Open Database"}, "values": {"mean_charges_e": {"Zn": 1.43, "Ta": 3.06, "O": -1.26}, "mean_basin_volumes_Å3": {"Zn": 9.0, "Ta": 9.0, "O": 12.5}}, "ground_state": {"method": "r²SCAN", "program": "our DFT code", "energy_above_hull_meV_per_atom": 0, "magnetic_order": "none"}, "run_times": {"this_property": ["Our DFT code, r²SCAN single point with Bader charges (36 atoms, 112 k-points): 24 s on 16 vCPUs (Intel Xeon)."]}}